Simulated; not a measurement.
{"formula": "HfV2", "space_group": "I4_1/amd", "property": "relaxed structure and ground state", "method": {"name": "r²SCANh", "program": "dft", "in_general": "The crystal is relaxed with density functional theory in a plane-wave PAW code, using r²SCANh, a hybrid of r²SCAN with a tenth of exact exchange, with spin. DFT starts from a learned potential's guess (PET-MAD or PET-OMat) where that lies near the starting structure, and from the starting structure too where the guess goes far. A few collinear magnetic orders are tried wherever a moment survives, and the relaxation keeps the starting symmetry unless such an order lowers it. All this is at 0 K, for perfectly ordered crystals, without zero-point energy, spin–orbit coupling, a Hubbard U or long-range dispersion forces. Here r²SCAN relaxes each crystal first and searches its magnetic orders. r²SCANh then relaxes it again on a coarser k-mesh, and its energy is corrected to the usual mesh by the change that r²SCAN shows between the two. That leaves an error of about 2 meV per atom in an insulator, and up to 20 in a metal. Where both functionals give a crystal no moments and a gap of over 0.15 eV, and r²SCAN shows that the coarser mesh displaces its structure, that is corrected in the same way.", "caveats": ["In a magnetic alloy or element, r²SCANh has several states of the d orbitals, and one of lower symmetry may lie below this one. In our tests in HSE06 one did in four of eight such metals, by 0.04 to 0.21 eV per atom."]}, "notes": ["r²SCANh began from r²SCAN's result, and ran on a coarser k-mesh. Its energy is corrected to the usual mesh by the change that r²SCAN shows between the two, which in a metal leaves it uncertain by 5 to 20 meV per atom."], "values": {"volume_Å3_per_atom": 17.22, "density_g_per_cm3": 9.01, "formation_energy_eV_per_atom": -0.063, "band_gap_eV": 0.0, "magnetic_order": "antiferromagnetic", "net_spin_moment_μB_per_formula_unit": 0.0, "largest_atomic_spin_moment_μB": 1.6}, "structure": {"origin_choice": 2, "cell": {"a": 5.561, "c": 6.682}, "sites": [["Hf", "4a", 0, 0.75, 0.125], ["V", "8d", 0, 0, 0.5]], "relaxed_in": "r²SCANh", "starting_structure": "a measured one from the Crystallography Open Database", "before_relaxation": {"space_group": "Fd-3m", "origin_choice": 2, "cell": {"a": 7.387}, "sites": [["Hf", "8a", 0.125, 0.125, 0.125], ["V", "16d", 0.5, 0.5, 0.5]]}}, "measured": ["The calculation began from the structure of COD 1538991 (Rapp and Benediktsson, Physics Letters A 74, 449, 1979)."], "notes_on_the_results": {"notes": ["Relaxed HfV₂: space group I4_1/amd, 6 atoms in the primitive cell, 17.22 Å³ per atom, 9.01 g/cm³", "The crystal began in space group Fd-3m with 6 atoms in the primitive cell, and lost some of that symmetry.", "Neighbours: Hf has 12 V (4 at 2.87 and 8 at 3.22 Å) and 4 Hf at 3.24 Å. V has 6 V (4 at 2.58 and 2 at 2.78 Å) and 6 Hf (2 at 2.87 and 4 at 3.22 Å) [icosahedron].", "Formation energy: −0.063 eV per atom, from hcp Hf (space group P6_3/mmc) and bcc V (space group Im-3m, ferromagnetic in the lowest state that our search found in r²SCANh, unlike the real metal).", "Magnetism: antiferromagnetic, with no net moment. Spins are parallel out to 2.56 Å, and opposed in all of the V–V pairs at 2.60 Å and in all at 2.78 Å. The moments within atomic spheres, whose radii are about 0.4 of each atom's shortest bond and so grow with it, are V ±1.60 μB. This order is the lowest that a search in r²SCAN found from eight collinear starts. In r²SCAN itself, the best order with opposed spins lies 21 meV per V below parallel spins.", "A second start, with a U on the open shells, didn't converge in at least one of the states that were compared. So a lower state may have been missed, which can lie 0.2 eV per atom below this one. In a magnetic alloy or element, r²SCANh has several states of the d orbitals, and one of lower symmetry may lie below this one. In our tests in HSE06 one did in four of eight such metals, by 0.04 to 0.21 eV per atom.", "r²SCAN had relaxed the crystal to 16.77 Å³ per atom.", "Band gap (r²SCANh): none, so it is a metal."]}, "run_times": {"this_calculation": ["r²SCAN single point, 18 runs: from 3 s (6 atoms, 7×7×7 k-mesh, light settings) to 2.8 min (12 atoms, 216 k-points, spin-polarised, light settings) on 4 vCPUs, summing to 21 min.", "r²SCAN single point, 5 runs (12 atoms, spin-polarised): from 32 s (567 k-points) to 2.2 min (490 k-points) on 16 vCPUs (Intel Xeon), summing to 6.3 min.", "r²SCAN relaxation, 2 runs (6 atoms, 7×7×7 k-mesh, spin-polarised): 54 s (5 steps) and 2.3 min (8 steps) on 4 vCPUs (Intel Xeon).", "r²SCAN relaxation (6 atoms, 7×7×7 k-mesh, spin-polarised, 8 steps): 15 s on one H100 GPU.", "r²SCAN relaxation, 3 runs (12 atoms, spin-polarised): from 37 s (192 k-points, 3 steps) to 4.8 min (245 k-points, 9 steps) on 16 vCPUs (Intel Xeon), summing to 6.7 min.", "r²SCANh single point, 3 runs (spin-polarised): from 58 s (6 atoms, 128 k-points) to 11 min (12 atoms, 64 k-points) on 16 vCPUs (Intel Xeon), summing to 23 min.", "r²SCANh single point, with its SCF unconverged, 2 runs (6 atoms, 128 k-points, spin-polarised): 33 s to 2.7 min each on 16 vCPUs (Intel Xeon).", "r²SCANh relaxation, 2 runs (spin-polarised): 3.0 min (6 atoms, 128 k-points, 4 steps) and 14 min (12 atoms, 64 k-points, 6 steps) on 16 vCPUs (Intel Xeon).", "Together these used 16 vCPU-hours and 15 s of an H100."]}}